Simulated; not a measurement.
{"formula": "NdNi12B6", "space_group": "Cmc2_1", "property": "relaxed structure and formation energy", "method": {"name": "r²SCAN", "program": "our DFT code", "known_error": "On compounds of trivalent lanthanides with 4f in the core in our tests, it missed measured volumes by 1.5% and five formation enthalpies by 0.1 eV per atom on average. Its competing phases and elements may have used any of our builds. Put on one zero, their energies agreed within 0.13 meV per atom in nine of ten, but about one magnetic run in fifty ended in another state."}, "notes": ["A learned potential took the relaxation's first steps, and DFT finished it. No distortion of lower symmetry was looked for, except any that an order of spins or orbitals brings, so the crystal may be unstable against one.", "The hull is built from a list of measured and predicted phases of these elements, in the same method. Most of those were relaxed by a learned potential and then loosely by DFT, which in a few left the potential's cell as it was.", "The states at the Fermi level are averaged over about 0.1 eV.", "A label such as Ni1 counts that element's sites, in the structure's order.", "The formation energy is relative to double hcp Nd, ferromagnetic fcc Ni and α-rhombohedral B.", "Nd is calculated as trivalent, with its 4f electrons held in the core, so their moment and levels are left out. Its PAW file is pslibrary's, regenerated with an added f projector that was set by agreement with VASP.", "Holding 4f in the core leaves false steps in formation energy from one lanthanide to the next. The energy above the hull mostly cancels these steps. A frozen 4f shell overstates the lanthanides' contraction."], "caution": "Some of these results are doubtful; see the notes after them.", "values": {"formation_energy_eV_per_atom": -0.404, "energy_above_hull_meV_per_atom": 0, "band_gap_eV": 0.0, "states_at_fermi_level_per_eV_per_atom": 0.45, "unenhanced_sommerfeld_coefficient_mJ_per_K2_per_mol_of_atoms": 1.06, "density_g_per_cm3": 7.94, "volume_Å3_per_atom": 10.05, "magnetic_order_without_4f_moments": "none", "dimensions_of_bonding": 3, "is_polar": true, "nearest_neighbours_Å": {"Ni–B": 1.98, "Nd–B": 3.02}, "neighbours": {"Nd": "6 B at 3.02 to 3.27 Å and 18 Ni at 3.04 to 3.36 Å [4 more B at 3.55 to 3.62 Å]", "Ni1": "3 B (2 at 1.99 and 1 at 2.04 Å), 9 Ni at 2.45 to 2.62 Å and 1 Nd at 3.07 Å", "Ni2 and Ni4": "3 B at 2.04 to 2.15 Å, 9 Ni at 2.42 to 2.60 Å and 1 Nd at 3.04 to 3.09 Å [more B from 2.70 Å]", "Ni3": "4 B at 1.98 to 2.07 Å, 8 Ni at 2.45 to 2.60 Å and 1 Nd at 3.11 Å", "Ni5": "3 B (1 at 2.00, 1 at 2.04 and 1 at 2.09 Å), 8 Ni at 2.42 to 2.68 Å and 2 Nd at 3.15 and 3.36 Å", "Ni6 and Ni7": "4 B at 2.00 to 2.11 Å, 7 Ni at 2.45 to 2.68 Å and 2 Nd at 3.19 to 3.33 Å [more Ni from 3.29 Å]", "B1, B2, B3 and B4": "7 Ni at 1.98 to 2.15 Å and 1 Nd at 3.02 to 3.27 Å"}, "lowest_mixture_of_other_formulas": [{"formula": "Nd3Ni19B10", "space_group": "C2/m", "share_of_atoms": 0.481, "formation_energy_eV_per_atom": -0.382, "structure_is_by_analogy": true}, {"formula": "Ni2B", "space_group": "I4/mcm", "share_of_atoms": 0.474, "formation_energy_eV_per_atom": -0.288, "structure_is_from": "the Materials Project"}, {"formula": "NdNi4B", "space_group": "P6/mmm", "share_of_atoms": 0.045, "formation_energy_eV_per_atom": -0.398, "structure_is_from": "the Materials Project"}], "energy_above_that_mixture_meV_per_atom": -65}, "structure": {"cell": {"a": 9.51, "b": 7.331, "c": 10.96}, "sites": [["Nd", "4a", 0, 0.1673, -0.0001], ["Ni", "4a", 0, 0.223, 0.3985], ["Ni", "4a", 0, 0.4301, 0.5826], ["Ni", "8b", 0.1325, 0.3272, 0.7635], ["Ni", "8b", 0.1322, 0.3428, 0.2238], ["Ni", "8b", 0.133, 0.0137, 0.2427], ["Ni", "8b", 0.1819, 0.1875, 0.5615], ["Ni", "8b", 0.1909, 0.4653, 0.4313], ["B", "4a", 0, 0.1635, 0.6649], ["B", "4a", 0, 0.4873, 0.3388], ["B", "8b", 0.2061, 0.1923, 0.377], ["B", "8b", 0.2141, 0.4615, 0.6127]], "relaxed_in": "r²SCAN", "before_relaxation": {"source": "a calculated one from the Materials Project", "space_group": "Cmc2_1", "cell": {"a": 9.618, "b": 7.397, "c": 11.047}, "sites": [["Nd", "4a", 0, 0.1647, 0], ["Ni", "4a", 0, 0.2212, 0.3988], ["Ni", "4a", 0, 0.4339, 0.5801], ["Ni", "8b", 0.1314, 0.3269, 0.7638], ["Ni", "8b", 0.131, 0.3431, 0.2235], ["Ni", "8b", 0.1323, 0.0133, 0.2428], ["Ni", "8b", 0.1827, 0.1883, 0.5616], ["Ni", "8b", 0.1934, 0.4665, 0.4306], ["B", "4a", 0, 0.1644, 0.6629], ["B", "4a", 0, 0.4886, 0.3437], ["B", "8b", 0.2065, 0.1945, 0.3759], ["B", "8b", 0.2143, 0.4616, 0.6127]]}}, "notes_on_the_results": {"notes": ["Another structure of this formula, one built by analogy with a form of GdNi₁₂B₆, in space group R-3m, lies 3 meV per atom above the crystal, which counts as a tie, and has nearly the same volume.", "The relaxed crystal is itself among the listed phases, one from the Materials Project, and the Materials Project or the COD lists a sample in its space group.", "No lower state came from starting with parallel or opposed spins."]}, "run_times": {"relaxation_and_ground_state": ["The learned potential PET-OMat, first guess at the structure, which DFT may not use (38 atoms): 10 s on 4 vCPUs (AMD EPYC).", "Our DFT code, r²SCAN single point, 16 runs: from 14 s (38 atoms, 96 k-points, light settings) to 2.6 min (76 atoms, 48 k-points, spin-polarised, light settings) on 16 vCPUs, summing to 15 min.", "Our DFT code, r²SCAN relaxation (38 atoms, 108 k-points, 5 steps): 64 s on 16 vCPUs (Intel Xeon).", "Our DFT code, r²SCAN single point with band energies (38 atoms, 144 k-points, bands at 129 k-points): 87 s on 16 vCPUs (AMD EPYC).", "Together these used 4.7 vCPU-hours."]}}